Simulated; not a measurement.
{"formula": "K3Sm2ErTe6", "space_group": "C2/m", "property": "relaxed structure and formation energy", "method": {"name": "r²SCAN+rVV10", "program": "our DFT code"}, "notes": ["A learned potential took the relaxation's first steps, and DFT finished it. No distortion of lower symmetry was looked for, except any that an order of spins or orbitals brings, so the crystal may be unstable against one.", "The values with spin–orbit coupling rest on a further run, with no atom moved. All the others leave it out. In our tests on six compounds, our DFT code and VASP differed by 0.01 eV per atom on average in the coupling's effect on the formation energy.", "The hull is built from a list of measured and predicted phases of these elements, in the same method. Most of those were relaxed by a learned potential and then loosely by DFT, which in a few left the potential's cell as it was.", "A label such as K1 counts that element's sites, in the structure's order.", "The formation energy is relative to bcc K, rhombohedral Sm, hcp Er (taken without spin, though weak 5d moments would lower that metal by about 20 meV per atom in r²SCAN with 4f frozen) and trigonal Te.", "Our list of phases has no other structure of this formula, so none was compared.", "Sm and Er are calculated as trivalent, with their 4f electrons held in the core, so those moments and levels are left out. Their PAW files are pslibrary's, regenerated with an added f projector that was set by agreement with VASP.", "Holding 4f in the core leaves false steps in formation energy from one lanthanide to the next. The energy above the hull mostly cancels these steps. A frozen 4f shell overstates the lanthanides' contraction. In our r²SCAN tests against measured cells, insulators' volumes were typically 2% too large with Pr or Nd and 1 to 2% too small with Dy to Tm, against 0.5% too large with Y, La or Lu. Sm's empty 4f level may really lie below the conduction band, and narrow the gap.", "The gap in r²SCAN+rVV10 is typically 20 to 30% too narrow, by our tests.", "With spin–orbit coupling a gap in r²SCAN+rVV10 is usually too narrow, so it needn't be nearer the real one than the gap without.", "Its values with spin–orbit coupling are our DFT code's without it, plus the changes that VASP finds in r²SCAN, since our DFT code can't add it with our PAW files that hold 4f electrons in the core."], "values": {"formation_energy_eV_per_atom": -1.66, "energy_above_hull_meV_per_atom": 2, "band_gap_eV": 1.52, "gap_is_direct": false, "least_direct_gap_eV": 2.13, "density_g_per_cm3": 5.28, "volume_Å3_per_atom": 35.44, "magnetic_order_without_4f_moments": "none", "formation_energy_with_spin_orbit_eV_per_atom": -1.645, "band_gap_with_spin_orbit_eV": 1.22, "least_direct_gap_with_spin_orbit_eV": 2.0, "dimensions_of_bonding": 3, "is_polar": false, "nearest_neighbours_Å": {"Er–Te": 3.08, "Sm–Te": 3.14, "K–Te": 3.46}, "neighbours": {"K1": "6 Te (4 at 3.46 and 2 at 3.52 Å) [KTe₆ octahedron, angles 79 to 101°]", "K2": "6 Te (2 at 3.46, 2 at 3.48 and 2 at 3.50 Å) [KTe₆ octahedron, angles 79 to 100°]", "Sm": "6 Te at 3.14 Å [SmTe₆ octahedron, angles 86 to 93°]", "Er": "6 Te at 3.08 Å [ErTe₆ octahedron]", "Te1": "1 Er at 3.08 Å, 2 Sm at 3.14 Å and 3 K (2 at 3.48 and 1 at 3.52 Å)", "Te2": "1 Er at 3.08 Å, 2 Sm at 3.14 Å and 3 K (2 at 3.46 and 1 at 3.50 Å)"}, "lowest_mixture_of_other_formulas": [{"formula": "KSmTe2", "space_group": "R-3m", "share_of_atoms": 0.667, "formation_energy_eV_per_atom": -1.673, "structure_is_from": "the Materials Project"}, {"formula": "KErTe2", "space_group": "R-3m", "share_of_atoms": 0.333, "formation_energy_eV_per_atom": -1.638, "structure_is_from": "the Materials Project"}], "energy_above_that_mixture_meV_per_atom": 2}, "structure": {"cell": {"a": 7.784, "b": 13.483, "c": 8.509, "beta": 107.76}, "sites": [["K", "2a", 0, 0, 0], ["K", "4g", 0, 0.3311, 0], ["Sm", "4h", 0, 0.1663, 0.5], ["Er", "2d", 0, 0.5, 0.5], ["Te", "4i", 0.2448, 0, 0.7141], ["Te", "8j", 0.2344, 0.3366, 0.7133]], "relaxed_in": "r²SCAN+rVV10", "before_relaxation": {"source": "a calculated one from the Alexandria database", "space_group": "C2/m", "cell": {"a": 7.858, "b": 13.611, "c": 8.657, "beta": 107.63}, "sites": [["K", "2a", 0, 0, 0], ["K", "4g", 0, 0.3313, 0], ["Sm", "4h", 0, 0.1664, 0.5], ["Er", "2d", 0, 0.5, 0.5], ["Te", "4i", 0.2436, 0, 0.7109], ["Te", "8j", 0.2335, 0.3365, 0.7103]]}}, "notes_on_the_results": {"notes": ["Through its 6 Te, Sm shares edges with 3 Sm and 3 Er. Through its 6 Te, Er shares edges with 6 Sm. That count leaves out K.", "No moments survive from a start with parallel spins.", "The band gap is indirect, from Γ to the zone-boundary point k = (0, 1, 0). The least direct gap lies at a point near k = (0, 0.84, 0). Here k is in the reciprocal axes of the conventional cell.", "In VASP's r²SCAN, the gap with spin–orbit coupling is 1.25 eV, against 1.55 eV without it. Its band edges weren't searched for again with spin–orbit coupling, so its gap with that may be too wide."], "on_the_method": {"known_error": "On compounds with a large volume per atom in our tests, it missed measured formation enthalpies by 0.06 eV per atom and volumes by 1.7% on average. Its competing phases and elements may have used any of our builds. Put on one zero, their energies agreed within 0.13 meV per atom in nine of ten, but about one magnetic run in fifty ended in another state."}}, "run_times": {"relaxation_and_ground_state": ["The learned potential PET-OMat, first guess at the structure, which DFT may not use (12 atoms): 9 s on 4 vCPUs (AMD EPYC).", "Our DFT code, r²SCAN+rVV10 single point (12 atoms, 3×3×3 k-mesh, spin-polarised): 41 s on 4 vCPUs (Intel Xeon).", "Our DFT code, r²SCAN+rVV10 relaxation, 2 runs (12 atoms): 9 s (3×3×3 k-mesh, 6 steps) and 18 s (100 k-points, 2 steps) on 16 vCPUs.", "Our DFT code, r²SCAN+rVV10 single point with band energies, 3 runs (12 atoms, 3×3×3 k-mesh): from 9 s (bands at 52 k-points) to 20 s (bands at 81 k-points) on 16 vCPUs (Intel Xeon), summing to 39 s."]}}